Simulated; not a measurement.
{"formula": "Ba4FeTa10O30", "space_group": "Imm2", "property": "refractive index and optical absorption", "method": {"name": "r²SCAN+U by independent particles, moved to HSE06's gap, without excitons, local fields, phonons or spin–orbit coupling", "program": "dft", "known_error": "We have no test on magnets, and in our tests on 54 other crystals with direct gaps over 1.2 eV, it missed the refractive index measured below the gap by 3% on average."}, "notes": ["In a magnet one shift for all transitions is crude, and those within an ion's own shell, which colour many such crystals, are missing.", "The onsets share the error of HSE06's gap. In our tests on 44 magnetic insulators of 3d metals, HSE06 missed the measured gap, mostly an edge of absorption, by 0.7 eV on average, and was usually too wide.", "Coordinates of k are in the reciprocal axes of the conventional cell.", "The remaining notes are on the crystal's structure and ground state.", "In our tests on oxides, the gap in r²SCAN with a U missed measured ones by 0.5 eV on average, and was about as often too wide as too narrow.", "r²SCAN+U can choose the wrong magnetic order, or give one to a crystal that really has none."], "caution": "The crystal's structure or ground state is in some doubt; see the notes after the results.", "structure": {"cell": {"a": 7.808, "b": 10.221, "c": 15.185}, "sites": [["Ba", "2a", 0, 0, 0], ["Ba", "2a", 0, 0, 0.4097], ["Ba", "2b", 0, 0.5, 0.4907], ["Ba", "2b", 0, 0.5, 0.8961], ["Fe", "2a", 0, 0, 0.6798], ["Ta", "4c", 0.2507, 0, 0.2007], ["Ta", "8e", 0.2485, 0.314, 0.0724], ["Ta", "8e", 0.2499, 0.3158, 0.3247], ["O", "2a", 0, 0, 0.1833], ["O", "2b", 0, 0.5, 0.7191], ["O", "4c", 0.236, 0, 0.8721], ["O", "4c", 0.2834, 0, 0.5341], ["O", "4d", 0, 0.1416, 0.5708], ["O", "4d", 0, 0.1967, 0.8464], ["O", "4d", 0, 0.2966, 0.0784], ["O", "4d", 0, 0.3344, 0.3303], ["O", "8e", 0.2155, 0.1359, 0.7035], ["O", "8e", 0.2332, 0.2471, 0.454], ["O", "8e", 0.2226, 0.3693, 0.6076], ["O", "8e", 0.2307, 0.1299, 0.2967]], "relaxed_in": "r²SCAN+U (U = 2.5 eV on Fe)", "starting_structure": "a calculated one from the Materials Project"}, "values": {"refractive_index_at_long_wavelengths": 2.16, "electronic_permittivity": 4.68, "refractive_index_at_589_nm": 2.24, "refractive_index_at_589_nm_by_polarisation": {"along a": 2.27, "along b": 2.21, "along c": 2.23}, "birefringence_at_long_wavelengths": 0.053, "birefringence_at_589_nm": 0.064, "abbe_number": null, "onset_of_direct_absorption_at_1_per_μm_eV": 3.99, "onset_above_band_gap_eV": 1.38, "onset_of_direct_absorption_at_10_per_μm_eV": 4.46, "direct_absorption_at_589_nm_per_μm": 0, "efficiency_of_an_ideal_solar_cell_0.5_μm_thick_by_direct_absorption_percent": 0.9}, "ground_state": {"method": "r²SCAN+U", "program": "dft", "energy_above_hull_meV_per_atom": 12, "magnetic_order": "ferromagnetic", "kind_of_order_is_decided_in_this_method": false}, "notes_on_the_results": {"notes": ["Every transition is moved up by 0.50 eV, which makes the least direct gap 2.61 eV, as in HSE06. That is also its band gap. The calculated cell is nearly 2 copies of a smaller one, whose bands it folds together, so the least direct gap here may be an indirect gap of that smaller cell.", "The transition across r²SCAN+U's least direct gap, at the zone-boundary point k = (0, 0.5, 0.5) in this cell's folded zone, is forbidden or nearly so: its Kane energy 2|p|²/m is under 0.01 eV. The first transition at that point whose mean Kane energy is 1 eV or more lies 1.74 eV higher.", "Direct absorption that is under 1 per μm, but can still matter in a thick piece, begins at the least direct gap of 2.61 eV.", "Some polarisation reaches 1 per μm at 3.94 eV, and at 4.36 eV all of them do, a spread of 0.41 eV. By axis, it is first reached at 3.94 eV along a, 4.26 eV along b and 4.36 eV along c.", "Up to 10 eV, the mean ε₂, smoothed by 0.1 eV, has a peak of 6.3 at 5.6 eV.", "The mean index rises by 0.0567 from 656 to 486 nm, for an Abbe number of 21.8, which doesn't count, since the crystal absorbs at or near those wavelengths.", "Sunlight (AM1.5G) offers 5.0 mA/cm² above the band gap of 2.61 eV, of which a film 500 nm thick on a mirror, with no reflection at its front, absorbs 0.4. With only the radiative loss of a perfect absorber with that gap, a film's efficiency would be 0.9%.", "The remaining notes are on the crystal's structure and ground state.", "The magnetic order is undecided, since the lowest states are too close to rank with confidence. The spins lie 7.8 Å or more apart and hardly couple, so they would be paramagnetic at all but the lowest temperatures."]}, "run_times": {"this_property": ["HSE06 single point with band energies, 2 runs (45 atoms, 16 k-points, bands at 4 k-points, spin-polarised): 1.8 to 1.9 min each on 32 vCPUs (AMD EPYC).", "PBEsol+U single point, 2 runs (45 atoms, 9 k-points, spin-polarised): 35 s each on 4 vCPUs (AMD EPYC).", "PBEsol+U search for the lowest filling of the orbitals (45 atoms, 9 k-points, spin-polarised, light settings): 3.9 min on 4 vCPUs (AMD EPYC).", "r²SCAN+U single point with independent-particle optics (45 atoms, 96 k-points, 48-point k-mesh for the optics, 391 bands, k·p interpolation between the k-points, spin-polarised): 4.5 min on 16 vCPUs (AMD EPYC).", "r²SCAN+U single point with independent-particle optics (45 atoms, 96 k-points, 1 k-point for the optics, 138 empty bands, spin-polarised): 4.5 min on 16 vCPUs (AMD EPYC).", "Together these used 4.7 vCPU-hours."]}}